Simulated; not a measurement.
{"material": "amorphous SiO₂/largely crystalline HfO₂ with an oxide layer of 50% Li and 50% Sn, at 3.6×10¹⁴ cations/cm²", "family": "thinner and thicker dipole layers between amorphous silica and largely crystalline hafnia", "design": {"dopant": "Sn", "codopant": "Li", "share": 50, "cations": 4}, "added_cations_1e14_per_cm2": {"Li": 1.81, "Sn": 1.81}, "method": "Learned potentials made this structure. NEP89 quenched the two films, and PET-MAD relaxed them, and then, with every mass set to 25 u, melted the middle of the stack at 5000 K, held it at 3200 K for 4.5 ps, cooled it to 1400 K in 9 ps and then to 100 K, and relaxed it. r²SCAN at 500 eV (PAW, Γ point, dipole correction) then relaxed it for up to 12 steps, towards 0.12 eV/Å. Atoms tagged 0 stayed where the potentials put them, and those tagged 2 moved as one body. The undoped stacks' and crystalline oxides' values were calculated beforehand in the DFT code, with the same PAW files. A threshold shift is the vacuum step of a blank, which is the same stack with a layer of HfO₂, less this stack's. The blank's layer has as many cations as this one. What HSE06 adds to the blank is taken from a blank with eight. No cell was tested for whether bonds still join the silica to the hafnia.", "check_against_measurements": "At this dose the method failed its check. With La, Al and Y, mean shifts from the blank were 0.165 V off, where predicting no shift gives 0.166, though the three came out in the measured order. From the stack with no layer, which wasn't the check's zero, they were 0.05 V off. The measured values were interpolated or scaled from other doses, and the other elements and quantities are unchecked at this one. No measured shift was compared for Li. No measured shift was compared for Sn.", "limits": "There is no silicon channel, gate metal or fixed charge, and the layer was put at the interface by hand. The potentials have no explicit long-range electrostatics. PET-MAD's energies favour large dipoles more than r²SCAN's do, so it probably exaggerates differences between layers. The slab's free faces can set its gap. The melt's height is fixed by an assumed volume for each oxide, which the added thickness mostly repeats.", "note": "This is one small glass. Its step scatters from glass to glass by 0.6 to 1.2 V, depending on the layer, so only the mean of many is a prediction. A state's shares are as the DFT code divides it among the atoms, and another division would give other shares.", "zero_of_the_shifts": "The blank only adds HfO₂ to HfO₂, which should shift nothing, yet its vacuum step lies 0.21 ± 0.05 V from that of the stack with no layer, for an unknown cause. So the zero of these shifts is unsure by about that much, and those from the blank were mostly more negative than the measured ones.", "threshold_shift_of_all_cells_V": {"mean": -0.306, "standard_error": 0.077, "cells": 124, "mean_from_the_stack_with_no_layer": -0.094}, "r2SCAN": {"vacuum_step_hafnia_less_silica_eV": -0.615, "slab_gap_eV": 3.201, "highest_filled_state_shares": {"O": 0.94, "Si": 0.0, "Hf": 0.05, "Li": 0.0, "Sn": 0.0}, "lowest_empty_state_shares": {"O": 0.58, "Si": 0.04, "Hf": 0.07, "Li": 0.01, "Sn": 0.3}, "threshold_shift_V": -0.728, "largest_force_left_eV_per_angstrom": 0.065, "dopants": {"Li": {"effective_coordination_number": 3.51, "oxygen_bond_angstrom": 1.962, "share_of_its_oxygens_on_Si": 0.71, "share_of_its_oxygens_on_Hf": 0.57}, "Sn": {"effective_coordination_number": 4.79, "oxygen_bond_angstrom": 1.999, "share_of_its_oxygens_on_Si": 0.8, "share_of_its_oxygens_on_Hf": 0.4}}, "Si_O_Si_bridges": 42, "oxygens_on_one_Si": 12, "O_O_bonds": 0}, "structure_from_the_learned_potentials": {"cell_angstrom": [10.5, 10.5, 27.0], "elements": "O O O O O Si Si O Si Si Si O Si Si O O O Si O Si Si O O Si Si Si O O O O O Si O O O O O O O O Si O O O Si O O O O O O O O Si O O O Si Si O Si Si Si O Si O Si O O O O O Hf O O O Hf O Hf O O O O O O O Hf O O O Hf Hf O O O O Hf O O O O O O Hf Hf O Hf O Hf O O Hf O O Hf Hf O O Hf O Hf O Hf O Hf O Hf O O Hf O Hf O O Hf O O O O O O O Hf Hf Li O O Li Sn O O O Sn", "tags": "101011000000111100101101001100010011001110100001010111001011010010110110211222221212112212212221212111111112222111222112211211122212121221211211111111111", "positions_angstrom": [[9.87, 7.408, 10.554], [6.463, 9.793, 5.029], [8.215, 5.681, 11.926], [7.145, 3.904, 5.41], [6.012, 4.356, 12.207], [9.39, 0.776, 8.819], [5.062, 9.721, 5.867], [4.737, 3.018, 5.953], [2.286, 0.317, 5.947], [1.471, 7.931, 7.216], [6.609, 5.971, 8.302], [3.157, 4.156, 7.683], [9.504, 8.251, 14.712], [9.579, 5.852, 10.957], [1.23, 8.088, 8.808], [5.184, 9.827, 14.572], [5.326, 6.929, 7.928], [5.747, 4.28, 6.145], [2.527, 9.736, 13.554], [3.699, 2.698, 7.143], [0.356, 8.65, 10.04], [4.712, 2.928, 10.741], [3.79, 0.089, 5.311], [4.737, 3.334, 12.276], [8.681, 3.822, 5.978], [6.807, 9.943, 8.296], [9.994, 9.97, 9.606], [2.496, 5.227, 10.166], [4.597, 8.189, 5.757], [6.177, 4.528, 7.696], [0.676, 4.201, 8.322], [3.833, 1.977, 9.801], [8.748, 3.639, 7.598], [8.982, 10.395, 5.09], [7.874, 8.386, 14.443], [6.554, 5.895, 9.917], [1.889, 9.407, 6.658], [8.011, 6.479, 7.582], [9.761, 2.205, 9.525], [7.759, 0.676, 8.796], [2.162, 4.142, 9.013], [4.516, 2.015, 8.362], [3.96, 0.485, 10.368], [9.978, 0.842, 7.306], [9.97, 1.032, 5.69], [5.452, 10.163, 7.406], [8.366, 7.775, 5.267], [2.348, 2.628, 9.691], [2.732, 6.909, 6.964], [1.412, 9.057, 11.193], [0.962, 0.732, 5.083], [4.527, 1.999, 13.217], [4.158, 8.846, 11.606], [2.605, 8.786, 12.261], [9.45, 2.54, 5.331], [2.49, 1.681, 6.82], [6.227, 6.963, 12.426], [7.912, 9.303, 5.608], [5.107, 9.991, 10.929], [6.138, 9.464, 9.762], [9.066, 6.73, 6.322], [6.583, 5.697, 11.492], [4.341, 6.862, 6.618], [4.889, 5.607, 5.713], [5.535, 0.737, 13.754], [9.337, 5.275, 5.64], [9.732, 3.689, 8.846], [5.94, 0.084, 12.244], [0.046, 7.358, 6.652], [2.583, 7.24, 12.742], [9.124, 4.882, 9.753], [7.828, 9.237, 7.242], [9.757, 9.418, 20.431], [7.564, 9.704, 17.124], [2.83, 1.494, 15.792], [0.37, 0.668, 20.151], [7.089, 7.667, 21.522], [5.937, 2.417, 21.961], [4.498, 2.416, 20.442], [3.129, 9.409, 21.904], [9.712, 9.384, 18.394], [0.685, 5.918, 21.967], [0.22, 5.118, 11.749], [5.938, 5.921, 21.961], [6.401, 1.66, 14.741], [10.258, 0.716, 16.206], [7.089, 4.168, 21.527], [3.128, 5.912, 21.915], [4.394, 9.264, 18.294], [0.371, 4.166, 20.155], [9.754, 2.418, 20.434], [2.934, 7.74, 17.731], [3.092, 0.666, 19.956], [5.618, 4.166, 20.145], [3.129, 2.408, 21.92], [5.092, 0.638, 16.892], [9.756, 5.918, 20.43], [4.438, 2.574, 18.239], [0.686, 2.415, 21.971], [1.515, 5.068, 14.113], [9.693, 2.508, 18.376], [2.285, 9.542, 16.759], [9.781, 7.663, 16.218], [2.455, 3.249, 14.691], [0.38, 5.648, 15.709], [6.664, 7.32, 17.188], [1.215, 0.327, 14.943], [5.619, 7.664, 20.136], [4.5, 5.914, 20.441], [3.095, 7.654, 19.955], [8.376, 2.421, 21.899], [8.544, 7.814, 17.837], [6.54, 4.377, 17.363], [4.079, 5.897, 18.218], [1.837, 7.663, 21.54], [1.836, 4.163, 21.547], [8.345, 4.168, 19.942], [9.279, 5.934, 18.308], [5.398, 5.813, 16.567], [8.345, 0.672, 19.942], [7.086, 0.668, 21.525], [1.487, 3.977, 16.321], [3.16, 0.716, 17.704], [8.376, 9.418, 21.892], [2.846, 3.88, 17.861], [1.198, 1.998, 13.898], [8.996, 0.697, 17.655], [3.093, 4.155, 19.963], [0.686, 9.415, 21.968], [4.502, 9.414, 20.433], [4.276, 7.635, 16.149], [1.838, 0.664, 21.542], [1.58, 6.479, 17.121], [0.373, 7.668, 20.146], [8.517, 4.029, 17.741], [5.938, 9.418, 21.954], [8.377, 5.921, 21.894], [1.95, 2.208, 18.219], [8.347, 7.665, 19.939], [6.356, 5.542, 14.842], [9.254, 4.606, 15.988], [5.616, 0.668, 20.14], [5.773, 2.494, 16.53], [5.71, 9.249, 16.617], [3.409, 8.881, 14.945], [7.56, 2.115, 17.219], [3.436, 4.134, 12.84], [5.559, 8.562, 13.094], [2.071, 5.464, 12.163], [4.178, 4.02, 16.048], [9.718, 6.719, 13.992], [10.447, 9.377, 14.182], [7.689, 6.47, 13.862]]}, "structure_after_r2SCAN": {"cell_angstrom": [10.5, 10.5, 27.0], "elements": "O O O O O Si Si O Si Si Si O Si Si O O O Si O Si Si O O Si Si Si O O O O O Si O O O O O O O O Si O O O Si O O O O O O O O Si O O O Si Si O Si Si Si O Si O Si O O O O O Hf O O O Hf O Hf O O O O O O O Hf O O O Hf Hf O O O O Hf O O O O O O Hf Hf O Hf O Hf O O Hf O O Hf Hf O O Hf O Hf O Hf O Hf O Hf O O Hf O Hf O O Hf O O O O O O O Hf Hf Li O O Li Sn O O O Sn", "tags": "101011000000111100101101001100010011001110100001010111001011010010110110211222221212112212212221212111111112222111222112211211122212121221211211111111111", "positions_angstrom": [[10.022, 7.442, 10.585], [6.463, 9.793, 5.029], [8.401, 5.726, 11.902], [7.145, 3.904, 5.41], [6.209, 4.422, 12.139], [9.402, 0.783, 8.828], [5.062, 9.721, 5.867], [4.737, 3.018, 5.953], [2.286, 0.317, 5.947], [1.471, 7.931, 7.216], [6.609, 5.971, 8.302], [3.157, 4.156, 7.683], [9.852, 8.427, 14.54], [9.732, 5.868, 10.912], [1.274, 8.12, 8.801], [5.554, 9.98, 14.469], [5.326, 6.929, 7.928], [5.747, 4.28, 6.145], [2.83, 9.772, 13.494], [3.699, 2.698, 7.143], [0.46, 8.71, 10.058], [4.828, 3.01, 10.669], [3.79, 0.089, 5.311], [4.936, 3.425, 12.198], [8.681, 3.822, 5.978], [6.807, 9.943, 8.296], [10.042, 9.997, 9.62], [2.573, 5.282, 10.094], [4.597, 8.189, 5.757], [6.177, 4.528, 7.696], [0.676, 4.201, 8.322], [3.886, 2.032, 9.823], [8.748, 3.639, 7.598], [8.982, 10.395, 5.09], [8.193, 8.517, 14.362], [6.637, 5.968, 9.916], [1.889, 9.407, 6.658], [8.011, 6.479, 7.582], [9.756, 2.221, 9.527], [7.771, 0.676, 8.786], [2.173, 4.158, 9.007], [4.516, 2.015, 8.362], [4.042, 0.549, 10.406], [9.978, 0.842, 7.306], [9.97, 1.032, 5.69], [5.452, 10.163, 7.406], [8.366, 7.775, 5.267], [2.394, 2.671, 9.731], [2.732, 6.909, 6.964], [1.564, 9.163, 11.151], [0.962, 0.732, 5.083], [4.785, 2.107, 13.159], [4.322, 8.859, 11.555], [2.777, 8.827, 12.199], [9.45, 2.54, 5.331], [2.49, 1.681, 6.82], [6.48, 7.068, 12.432], [7.912, 9.303, 5.608], [5.209, 10.044, 10.9], [6.186, 9.442, 9.735], [9.066, 6.73, 6.322], [6.764, 5.793, 11.494], [4.341, 6.862, 6.618], [4.889, 5.607, 5.713], [5.853, 0.878, 13.637], [9.337, 5.275, 5.64], [9.734, 3.7, 8.845], [6.132, 0.177, 12.118], [0.046, 7.358, 6.652], [2.671, 7.281, 12.622], [9.177, 4.939, 9.717], [7.828, 9.237, 7.242], [10.341, 9.57, 20.296], [8.054, 9.839, 17.052], [3.249, 1.643, 15.683], [0.954, 0.82, 20.016], [7.673, 7.82, 21.386], [6.522, 2.57, 21.826], [5.082, 2.568, 20.306], [3.713, 9.561, 21.768], [10.245, 9.524, 18.256], [1.269, 6.07, 21.832], [0.366, 5.055, 11.636], [6.522, 6.073, 21.826], [6.797, 1.82, 14.524], [10.728, 0.838, 16.132], [7.674, 4.32, 21.392], [3.712, 6.065, 21.78], [4.949, 9.423, 18.158], [0.955, 4.318, 20.019], [10.339, 2.57, 20.298], [3.456, 7.899, 17.613], [3.676, 0.818, 19.821], [6.202, 4.318, 20.01], [3.713, 2.56, 21.785], [5.609, 0.802, 16.719], [10.34, 6.07, 20.294], [4.976, 2.707, 18.099], [1.27, 2.567, 21.836], [1.748, 5.147, 14.032], [10.196, 2.663, 18.238], [2.814, 9.696, 16.639], [10.212, 7.829, 16.029], [2.818, 3.398, 14.653], [0.77, 5.84, 15.658], [7.19, 7.444, 17.033], [1.626, 0.465, 14.834], [6.203, 7.816, 20.0], [5.085, 6.066, 20.305], [3.679, 7.806, 19.82], [8.961, 2.574, 21.764], [9.064, 7.967, 17.713], [7.02, 4.526, 17.286], [4.575, 6.039, 18.089], [2.422, 7.815, 21.405], [2.42, 4.315, 21.412], [8.93, 4.32, 19.807], [9.874, 6.083, 18.139], [5.894, 5.961, 16.469], [8.929, 0.824, 19.806], [7.67, 0.821, 21.389], [1.93, 4.207, 16.299], [3.69, 0.875, 17.578], [8.961, 9.571, 21.756], [3.377, 4.028, 17.764], [1.587, 2.147, 13.818], [9.468, 0.847, 17.569], [3.677, 4.308, 19.828], [1.271, 9.568, 21.833], [5.086, 9.566, 20.298], [4.795, 7.778, 16.017], [2.422, 0.816, 21.407], [2.068, 6.76, 16.939], [0.958, 7.821, 20.011], [8.998, 4.172, 17.621], [6.522, 9.57, 21.819], [8.962, 6.074, 21.758], [2.492, 2.362, 18.13], [8.932, 7.818, 19.804], [6.802, 5.525, 14.739], [9.642, 4.785, 15.843], [6.2, 0.82, 20.004], [6.276, 2.66, 16.361], [6.216, 9.397, 16.479], [3.838, 9.049, 14.897], [8.078, 2.278, 17.01], [3.651, 4.244, 12.749], [5.918, 8.714, 13.029], [2.196, 5.492, 12.088], [4.634, 4.156, 15.929], [10.058, 6.911, 13.797], [10.735, 9.608, 14.03], [8.052, 6.588, 13.8]]}, "run_times": ["melt and quench of 2 cells with the learned potential PET-MAD, 64 runs (153 atoms): 2,410 to 6,810 s each on 4 vCPUs (AMD EPYC, Intel Xeon).", "r²SCAN relaxation, 128 runs (153 atoms): 100 to 807 s each on 16 vCPUs (AMD EPYC, Intel Xeon).", "HSE06 single point, 4 runs (153 atoms): 536 to 932 s each on 16 vCPUs (AMD EPYC, Intel Xeon)."]}